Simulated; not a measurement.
{"property": "migration barrier of a dopant or an impurity", "host": "TiC", "host_structure": "rock-salt", "guest": "Ag", "defect": "Ag on a site of Ti, paired with a vacancy of Ti", "definition": "The highest point of the lowest path that was found on which the guest can travel without end in at least one direction, counted from the defect's lowest form (a form is a relaxed local minimum). As for diffusion in equilibrium, the path needn't pass through that form, though a guest that starts there has to get out of it first. In r²SCAN that form isn't the plain pair here, but the same atoms rearranged: Ag on a site of Ti, with a site of C empty 2.2 Å from its own, and a host atom on another element's site. Only paths on which the vacancy stays within 4.4 Å of the guest's site count, so the path has any way that the vacancy needs round the guest as well as their exchange. At most one host atom may be on a site of another element, and it has to stay near the guest. It leaves out the energy to form the vacancy.", "method": "Plane-wave PAW DFT in our DFT code, on the host's r²SCAN lattice, with the supercell fixed and all atoms free. Forms were relaxed from many starts and joined by climbing-image elastic bands, in r²SCAN at 420 eV, in 128 sites with 2×2×2 k-points. In all it took 63 relaxations and 73 bands in r²SCAN. r²SCAN's barrier is from single points on the deciding structures, at 520 eV with 4×4×4 k-points. It has no spin polarisation. There is no zero-point, thermal, spin–orbit or added dispersion term.", "known_errors": "r²SCAN missed 10 measured activation energies of solutes in Cu and Al by 0.23 eV on average (at worst 0.56 too low). No other host was checked. The search can miss a lower form or path. A second one, with other random starts and twice the effort, moved 3 of 97 barriers by over 0.1 eV. VASP, on the same structures, came within 0.02 eV of 18 r²SCAN barriers of closed-shell defects in hosts with a gap, on average, and 0.11 at worst.", "doubts": ["The C atoms round a vacancy of Ti can bond to each other in many ways, of which a search meets only some. A missed form would make this barrier too low, and a missed path too high. Going by like guests in r²SCAN, those errors could reach about 1 and 2 eV.", "Some of these results are doubtful; see the notes after them."], "migration_barrier_eV": {"r2SCAN": 5.74}, "r2SCAN_barrier_is_for_travel": "in all three dimensions", "directions": {"about": "These are r²SCAN's as relaxed, and those by extent count from form A. Directions and planes are in the conventional cell, and stand for their equivalents, which together may span more dimensions than one path does. All but the lowest had a lighter search, and so are upper bounds.", "r2SCAN_barriers_by_extent_of_travel_eV": {"in all three dimensions": 5.78}}, "path": {"about": "Structures and energies here are r²SCAN's as relaxed, before the final single points, and energies count from form A. A letter stands for all of a form's copies by symmetry, and a hop may be taken either way. Up to five of the lowest forms are listed, with those on the path. Other atoms than those named may lie well off their sites. In this host, C atoms can leave their sites and bond to each other inside the vacancy of Ti, which a form's words don't show, so one that reads as the plain pair may not be.", "forms": {"A": {"r2SCAN_energy_eV": 0.0, "is": "Ag on a site of Ti, with a site of C empty 2.2 Å from its own, and a host atom on another element's site. Nearest to the guest are 4 C at 2.19 to 2.28 Å."}, "B": {"r2SCAN_energy_eV": 0.72, "is": "Ag on a site of Ti, with a site of C empty 2.2 Å from its own, and a host atom on another element's site. Nearest to the guest are 4 C at 2.21 to 2.30 Å."}, "C": {"r2SCAN_energy_eV": 0.76, "is": "Ag on a site of Ti, with a site of Ti empty 3.1 Å from its own. Nearest to the guest are 4 C at 2.18 to 2.28 Å."}, "D": {"r2SCAN_energy_eV": 0.78, "is": "Ag on a site of Ti, with a site of C empty 2.2 Å from its own, and a host atom on another element's site. Nearest to the guest are 4 C at 2.21 to 2.31 Å and 1 C at 2.70 Å."}, "E": {"r2SCAN_energy_eV": 1.36, "is": "Ag on a site of Ti, with a site of C empty 2.2 Å from its own, and a host atom on another element's site. Nearest to the guest are 5 C at 2.19 to 2.36 Å."}, "F": {"r2SCAN_energy_eV": 1.37, "is": "Ag on a site of Ti, with a site of C empty 2.2 Å from its own, and a host atom on another element's site. Nearest to the guest are 5 C at 2.19 to 2.38 Å."}, "G": {"r2SCAN_energy_eV": 1.69, "is": "Ag on a site of Ti, with a site of C empty 2.2 Å from its own, and a host atom on another element's site. Nearest to the guest are 5 C at 2.19 to 2.36 Å."}, "H": {"r2SCAN_energy_eV": 1.9, "is": "Ag on a site of Ti, with a site of Ti empty 3.1 Å from its own. Nearest to the guest are 4 C at 2.19 to 2.29 Å."}, "I": {"r2SCAN_energy_eV": 1.98, "is": "Ag between the sites, which leaves two sites empty, 2.2 Å apart, and a host atom on another element's site. Nearest to the guest are 4 C at 2.16 to 2.43 Å and 2 Ti at 2.56 to 2.67 Å."}, "J": {"r2SCAN_energy_eV": 2.06, "is": "Ag on a site of Ti, with a site of C empty 2.2 Å from its own, and a host atom on another element's site. Nearest to the guest are 5 C at 2.17 to 2.29 Å and 1 C at 2.62 Å."}, "K": {"r2SCAN_energy_eV": 2.07, "is": "Ag on a site of Ti, with a site of C empty 2.2 Å from its own, and a host atom on another element's site. Nearest to the guest are 5 C at 2.20 to 2.37 Å."}, "L": {"r2SCAN_energy_eV": 4.99, "is": "Ag 0.4 Å from a site of Ti, with a site of Ti empty 4.3 Å from its own. Nearest to the guest are 4 C at 2.05 to 2.21 Å and 2 C at 2.43 Å."}, "M": {"r2SCAN_energy_eV": 5.37, "is": "Ag on a site of Ti, with a site of Ti empty 4.3 Å from its own. Nearest to the guest are 5 C at 2.22 to 2.36 Å."}}, "hops": [{"hop": 1, "between": ["A", "H"], "largest_moves": "C by 1.2 Å", "r2SCAN_energies_along_it_eV": [0.0, 0.36, 0.71, 0.74, 1.34, 2.1, 1.9]}, {"hop": 2, "between": ["H", "B"], "largest_moves": "C by 1.8 Å", "r2SCAN_energies_along_it_eV": [1.9, 2.08, 2.45, 1.85, 0.94, 0.72]}, {"hop": 3, "between": ["E", "B"], "largest_moves": "C by 1.4 Å", "r2SCAN_energies_along_it_eV": [1.36, 1.51, 1.82, 1.06, 0.72]}, {"hop": 4, "between": ["M", "E"], "largest_moves": "Ti by 2.4 Å", "r2SCAN_energies_along_it_eV": [5.37, 5.47, 5.58, 5.3, 4.36, 3.16, 1.73, 1.36]}, {"hop": 5, "between": ["L", "M"], "largest_moves": "C by 2.0 Å and Ag by 0.5 Å", "r2SCAN_energies_along_it_eV": [4.99, 5.08, 5.11, 5.28, 5.58, 5.68, 5.78, 5.37], "is_the_highest": true}, {"hop": 6, "between": ["E", "F"], "largest_moves": "C by 1.7 Å", "r2SCAN_energies_along_it_eV": [1.36, 1.71, 2.41, 2.05, 1.54, 1.37]}, {"hop": 7, "between": ["J", "F"], "largest_moves": "C by 1.1 Å and C by 0.9 Å", "r2SCAN_energies_along_it_eV": [2.06, 2.35, 2.61, 2.52, 2.3, 1.94, 1.37]}, {"hop": 8, "between": ["G", "J"], "largest_moves": "C by 1.4 Å", "r2SCAN_energies_along_it_eV": [1.69, 2.04, 2.71, 2.27, 2.06]}, {"hop": 9, "between": ["K", "G"], "largest_moves": "C by 0.7 Å", "r2SCAN_energies_along_it_eV": [2.07, 2.15, 2.08, 1.84, 1.69]}, {"hop": 10, "between": ["I", "K"], "largest_moves": "C by 2.0 Å and Ag by 1.1 Å", "r2SCAN_energies_along_it_eV": [1.98, 2.08, 2.71, 3.02, 3.38, 3.91, 4.38, 3.89, 2.75, 2.19, 2.09]}, {"hop": 11, "between": ["I", "I"], "largest_moves": "Ag by 1.3 Å", "r2SCAN_energies_along_it_eV": [1.98, 2.04, 2.1, 2.04, 1.98]}], "a_sequence_of_hops_that_repeats": [1, 2, 3, 4, 5, 5, 4, 6, 7, 8, 9, 10, 11, 10, 9, 8, 7, 6, 3, 2, 1], "at_the_highest_saddle": "Nearest to the guest are 5 C at 2.21 to 2.35 Å."}, "r2SCAN_as_relaxed_by_sites_in_the_supercell_eV": {"128": 5.78}, "structures": {"about": "The cells are the host's r²SCAN ones. The atoms are those within 4.5 Å of the guest, in Å from it, as r²SCAN relaxed them. The saddle needn't lie beside the lowest form.", "space_group": "Fm-3m (225)", "conventional_cell_ang": [[4.328, 0.0, 0.0], [0.0, 4.328, 0.0], [0.0, 0.0, 4.328]], "supercell_ang": [[0.0, 8.655, 8.655], [8.655, 0.0, 8.655], [8.655, 8.655, 0.0]], "lowest_form": ["Ag 0.00 0.00 0.00", "C 0.02 0.02 -2.19", "C 0.02 0.02 2.19", "C -0.01 -2.28 0.00", "C -2.28 -0.01 0.00", "Ti -0.02 -2.19 2.13", "Ti -2.19 -0.02 -2.14", "Ti -0.02 -2.20 -2.14", "Ti -2.20 -0.02 2.14", "Ti -2.19 -2.18 0.00", "Ti 2.11 -0.03 -2.26", "Ti -0.03 2.12 2.26", "Ti 2.14 -0.05 2.26", "Ti -0.05 2.14 -2.26", "Ti 2.11 -2.32 0.00", "Ti -2.33 2.11 0.00", "C 2.08 2.80 -0.58", "C 2.80 2.10 0.57", "C 2.19 2.09 1.90", "C 2.08 2.19 -1.91", "C 2.12 -2.17 -2.14", "C 2.13 -2.18 2.14", "C -2.17 2.12 2.14", "C -2.18 2.13 -2.14", "C -2.18 -2.18 -2.15", "C -2.18 -2.18 2.15", "Ti -0.05 -0.04 4.32", "Ti -0.04 -0.04 -4.33", "Ti -0.05 -4.39 0.00", "Ti -4.39 -0.04 0.00", "Ti -0.06 4.41 -0.02", "Ti 4.41 -0.06 0.02"], "highest_saddle": ["Ag 0.00 0.00 0.00", "C -2.20 0.00 -0.07", "C 0.02 2.23 -0.06", "C 2.23 -0.11 0.07", "C 0.01 -2.24 -0.10", "C 0.02 0.00 -2.35", "Ti -2.14 2.16 -0.09", "Ti -2.15 -2.15 -0.09", "Ti 2.16 2.20 -0.07", "Ti -0.02 -2.32 2.05", "Ti -2.29 0.00 2.08", "Ti -2.14 0.00 -2.26", "Ti 0.02 2.15 -2.26", "C 2.76 -0.96 1.08", "Ti -0.02 -2.16 -2.28", "Ti 2.16 -0.02 -2.29", "Ti -0.01 2.36 2.08", "Ti 2.13 -2.36 -0.27", "Ti 2.06 0.25 2.42", "C 2.16 -1.95 1.96", "C -2.13 -2.14 2.05", "C -2.14 2.15 2.06", "C 2.14 2.24 2.09", "C 2.16 2.14 -2.24", "C -2.14 2.15 -2.26", "C -2.15 -2.15 -2.26", "C 2.16 -2.17 -2.31", "Ti -4.34 0.00 -0.12", "Ti 0.01 4.37 -0.13", "Ti -0.02 -4.38 -0.14", "Ti 4.42 0.01 -0.16", "Ti 0.00 0.01 -4.45"]}, "notes_on_the_results": {"doubts": ["The search reached its limit of time before it had tried every likely hop, so a lower path is likelier than usual."]}, "warnings_in_any_run_including_those_set_aside": {"cutoff_below_recommended": "The cutoff of 420 eV is below the recommended 500 eV.", "neb_electronic_states": "The barrier may be based on energies from two different electronic states.", "neb_end_point": "The last end point is at least 0.702 eV higher than another geometry on the same side of the energy maximum, so the barrier from this end point is underestimated."}, "run_times": ["a stretch of the search, which is many r²SCAN relaxations and elastic bands, in our DFT code, 11 runs (127 atoms): 1,167 to 8,503 s each on 16 vCPUs (AMD EPYC).", "r²SCAN single point, at the higher cutoff and on the finer mesh, in our DFT code, 4 runs (127 atoms): 317 to 416 s each on 16 vCPUs (AMD EPYC)."]}